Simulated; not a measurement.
{"formula": "Sr3MgOs2O9", "space_group": "P-3m1", "property": "magnetic ground state among collinear orders", "method": {"name": "r²SCAN", "program": "dft", "known_error": "On insulators without a U in our tests, it told rightly whether a magnet has a net moment or is an antiferromagnet in 124 of 135, missed measured ordered moments by 0.4 μB on average, and gave an order to 9 of 22 that really have none. Its competing phases and elements may have used any of our builds. Put on one zero, their energies agreed within 0.13 meV per atom in nine of ten, but about one magnetic run in fifty ended in another state."}, "notes": ["The moments are spins alone, and a site's is that within a sphere whose radius is about 0.4 of its atom's shortest bond. That holds only a third to three quarters of a 4d or 5d ion's spin.", "A label such as O2 counts that element's sites, in the structure's order.", "The values with spin–orbit coupling rest on a further run, with no atom moved and the spins started along c. All the others leave it out.", "With spin–orbit coupling a gap in r²SCAN is usually too narrow, so it needn't be nearer the real one than the gap without.", "The magnetic orders were compared without spin–orbit coupling, which is strong on Os, and can change which is lowest."], "caution": "Some of these results are doubtful; see the notes after them.", "structure": {"cell": {"a": 5.582, "c": 6.839}, "sites": [["Sr", "1a", 0, 0, 0], ["Sr", "2d", "1/3", "2/3", 0.345], ["Mg", "1b", 0, 0, 0.5], ["Os", "2d", "1/3", "2/3", 0.8322], ["O", "3e", 0.5, 0, 0], ["O", "6i", 0.1712, 0.8288, 0.6726]], "relaxed_in": "r²SCAN", "starting_structure": "a calculated one from the Alexandria database"}, "values": {"magnetic_order": "antiferromagnetic", "kind_of_order_is_decided_in_this_method": true, "net_moment_μB_per_formula_unit": 0.0, "site_moments_μB": {"Os": [1.13, -1.13], "O2": [0.14, -0.14]}, "with_spin_orbit": {"sizes_of_spin_moments_μB": {"Os": 1.09}}, "without_it_on_the_same_k_points": {"sizes_of_spin_moments_μB": {"Os": 1.13}}, "list_of_orders": [{"order": "the ground state's order (spins opposed in all of the Os–Os pairs at 3.89 Å and all at 5.63 Å)", "energy_meV_per_magnetic_atom": -356}, {"order": "spins opposed in all of the Os–Os pairs at 3.89 Å and none at 5.63 Å", "energy_meV_per_magnetic_atom": -333}, {"order": "spins opposed in 2/3 of the Os–Os pairs at 3.89 Å and 2/3 at 5.63 Å", "energy_meV_per_magnetic_atom": -259}, {"order": "spins opposed in 2/3 of the Os–Os pairs at 3.89 Å and 1/3 at 5.63 Å", "energy_meV_per_magnetic_atom": -251}, {"order": "no moments", "energy_meV_per_magnetic_atom": 0}]}, "ground_state": {"method": "r²SCAN", "program": "dft", "energy_above_hull_meV_per_atom": 0}, "notes_on_the_results": {"notes": ["By their coarse meshes of k-points, the list's energies can be several meV off.", "Spins are opposed in all of the Os–Os pairs at 3.96 Å and in 1/3 at 5.58 Å. The spins form alternating (001) layers, 2.3 to 4.5 Å apart. The pairs that O bridges at over 140° are Os–O–Os at 3.96 Å (180°), all opposed.", "This is the lowest state found from 12 collinear starts. The list's distances and energies, per Os, are from rougher runs with fewer k-points, on the structure to which parallel spins first relaxed. With the two compared states relaxed and with the full k-points, this state lies 305 meV per Os below parallel spins. The list leaves out further states, from −117 up.", "Parallel spins gain 87 meV per Os over the state without moments, to which they first led, when they are relaxed from the opposed order's symmetrised structure and larger moments. That shifts atoms by up to 0.09 Å, and the gain includes any tilts or other moves that come with it. The comparison of the orders is with that state.", "Without a U, the gap in r²SCAN of a compound with moments on an open d shell can be several times too narrow."]}}